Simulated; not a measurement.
{"formula": "BaTiCuAs2", "space_group": "I-4m2", "property": "dilute substitutional solute", "of": {"solute": "Si"}, "method": {"name": "r²SCAN supercell, relaxed in a fixed cell and corrected for its strain", "program": "dft", "known_error": "In pure non-magnetic metals, plain r²SCAN missed 22 measured heats of solution by 0.13 eV on average and up to 0.5, 32 changes of volume by 0.6 Å³ and up to 3.8, with transition metals' the worst, and 18 bindings with a vacancy by 0.07 eV and up to 0.2, and all three heats at saturation were 0.3 to 0.7 eV too high; no compound was checked; no magnet was checked in this functional."}, "notes": ["The remaining notes are on the crystal's structure and ground state.", "r²SCAN can give a metal moments that are too large, or that the real one lacks, and can choose the wrong order."], "caution": "The crystal's structure or ground state is in some doubt; see the notes after the results.", "structure": {"cell": {"a": 4.083, "c": 13.544}, "sites": [["Ba", "2a", 0, 0, 0], ["Ti", "2c", 0, 0.5, 0.25], ["Cu", "2d", 0, 0.5, 0.75], ["As", "4e", 0, 0, 0.3575]], "relaxed_in": "r²SCAN", "starting_structure": "a calculated one from the Alexandria database"}, "values": {"replaces": "As", "heat_of_solution_from_its_element_eV": 0.42, "chemical_potential_of_the_replaced_atom_for_that_heat_from_its_element_eV": -0.74, "replaces_at_saturation": "Cu", "heat_of_solution_at_saturation_eV": 0.76, "change_of_volume_Å3_per_solute_atom": -0.6}, "ground_state": {"method": "r²SCAN", "program": "dft", "energy_above_hull_meV_per_atom": 0, "magnetic_order": "ferromagnetic", "kind_of_order_is_decided_in_this_method": false}, "notes_on_the_results": {"notes": ["One atom of Si took the place of one of As or Cu or Ti or Ba in a ferromagnetic supercell of 50 atoms that repeats every 9.4 Å, and the atoms were relaxed in the fixed cell. Each of four unlike sites was calculated.", "Its heat of solution on As is 0.42 eV, counted from Si (space group Fd-3m). That is for the growth of the host that favours the solute most, with a chemical potential, counted from the element at 0 K, of −0.74 eV for As, in equilibrium with elemental Cu, solid TiAs from the Materials Project, solid BaCuAs from the Materials Project and solid Ba₄TiAs₄ from the Materials Project. The heat would be 0.44 eV on Cu, 0.72 eV on Ti and 1.05 eV on Ba, in the growth that favours each. So those differences needn't be site preferences. The Si prefers the site of As to that of Cu by 0.05 eV where the host is grown poorest in As, the site of Cu to that of Ti by 0.28 eV where it is poorest in Cu or Ti, and the site of Cu to that of Ti by 0.27 eV where it is poorest in Ba. At saturation the heat on Cu is 0.76 eV, with chemical potentials, counted from the elements at 0 K, of −0.32 eV for Si and −0.02 eV for Cu, in equilibrium with solid BaCuAs from the Materials Project, solid Cu₄Si from our own calculations and solid Ba₄SiAs₄ from the Materials Project. That heat depends on how stable solid Cu₄Si really is, for which only a predicted structure was used. The higher the heat at saturation, the less dissolves.", "With the Si on As, relaxing moves the nearest atoms: 2 Ti by 0.02 Å inwards; 2 Cu by 0.09 Å inwards. The Si stays on the site, and as nearest neighbours has 2 Cu at 2.40 Å and 2 Ti at 2.47 Å. By the cell's stress and the host's bulk modulus, each atom of Si would shrink the crystal by 0.6 Å³, or 2% of a mean atom's volume. The Si has next to no moment. It changes the crystal's net moment by −1.21 μB.", "On Cu the Si would change the volume by −0.7 Å³, and has 4 Ti at 2.54 Å and 4 As at 2.84 to 2.87 Å. On Ti it would change the volume by +1.2 Å³, and has 4 As at 2.51 Å and 4 Cu at 2.91 Å. On Ba it would change the volume by +2.1 Å³, ends 1.57 Å off the site, and has 1 Cu at 2.55 Å, 2 As at 2.57 Å and 2 Ti at 2.73 Å.", "No site between the atoms was calculated. Each cell was relaxed again after the Si had been pushed 0.3 Å off its place, so that no symmetry could hold it. That gained no more than 0.02 eV. A lower form may still have been missed. Zero-point motion and the entropy of vibrations are left out.", "The remaining notes are on the crystal's structure and ground state.", "The magnetic order is undecided, since the lowest states are too close to rank with confidence."]}, "run_times": {"this_property": ["Choice of a supercell: 4 s on 16 vCPUs (AMD EPYC).", "r²SCAN single point, 3 runs (5 atoms, 1,440 k-points, spin-polarised): 5.2 to 9.1 min each on 4 vCPUs (Intel Xeon), summing to 21 min.", "r²SCAN single point, 4 runs (50 atoms, 144 k-points, spin-polarised): 12 to 16 min each on 16 vCPUs (Intel Xeon), summing to 57 min.", "r²SCAN relaxation in a fixed cell, 12 runs (50 atoms, 18 k-points, spin-polarised): from 2.5 min (3 steps) to 11 min (17 steps) on 16 vCPUs (Intel Xeon), summing to 58 min.", "Together these used 32 vCPU-hours.", "Its runs, timed or not, include those on the perfect crystal, but not any shared ones behind its elements' energies and its competing phases."]}}